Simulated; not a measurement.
{"formula": "Ca3ZnIn3Ge2", "space_group": "P-62m", "property": "orbital make-up of the electronic states", "method": {"name": "r²SCAN, with Löwdin's projections of the states", "program": "our DFT code", "known_error": "In our tests on 61 crystals, our DFT code and VASP agreed within 0.05 eV on a centre and 1 point on a share nine times in ten, but another choice of orbitals often changes a share by 10 to 60% of itself, and typically moves a centre by 0.1 eV, or by 0.3 for an early metal's d and 0.7 for a metal's p."}, "notes": ["Our DFT code projects the states on free atoms' orbitals, made orthogonal by Löwdin's method, and our own script averages over energy, so counts and shares are approximate.", "A shell's centre is the mean energy of the middle 80% of its filled states, over all its element's atoms, and its marks are the means around their 10% and 90% points. Its count includes its share of the bonds, so a formally empty shell has one too.", "In our tests against measurement (in arXiv:1505.05245 and arXiv:2007.11150), r²SCAN put the d states of Zn and Cd 1.6 to 3.2 eV too high.", "Energies are from the Fermi level, and states are counted down to −17 eV. A shell may have gaps between its marks, so its centre is a mean and needn't be a level. Weight in a distant band can pull a mark far out, and the centre too.", "Densities of states are of both spins, and are converged to about 5%, except beside narrow peaks and in dips. Those at the Fermi level are averaged over about 0.1 eV, so beside a steep edge they take in its tail.", "The rest of the states lies in shells that aren't named, such as most elements' outer s, or in no orbital, as between the atoms. Most metals' empty p shells aren't projected on, so their neighbours' counts and shares take in part of that weight.", "The empty d shell of Ca is projected on for the shares, and not for the counts.", "The d shell of Ca is wide enough to take in part of the neighbours' states, so its weight at the Fermi level can be too high.", "These states are calculated without spin–orbit coupling, which would split In 5p."], "structure": {"cell": {"a": 7.427, "c": 4.444}, "sites": [["Ca", "3f", 0.4143, 0, 0], ["Zn", "1a", 0, 0, 0], ["In", "3g", 0.7512, 0, 0.5], ["Ge", "2d", "1/3", "2/3", 0.5]], "relaxed_in": "r²SCAN", "starting_structure": "a calculated one from the Alexandria database"}, "values": {"filled_shells": {"Zn 3d": {"electrons_per_atom": 10.0, "centre_eV": -7.77, "lower_mark_eV": -7.9, "upper_mark_eV": -7.6}, "In 5s": {"electrons_per_atom": 1.3, "centre_eV": -5.8, "lower_mark_eV": -9.2, "upper_mark_eV": -1.7}, "In 5p": {"electrons_per_atom": 2.5, "centre_eV": -3.2, "lower_mark_eV": -8.1, "upper_mark_eV": -0.9}, "Ge 4s": {"electrons_per_atom": 1.5, "centre_eV": -8.49, "lower_mark_eV": -9.8, "upper_mark_eV": -3.8}, "Ge 4p": {"electrons_per_atom": 3.5, "centre_eV": -2.42, "lower_mark_eV": -5.5, "upper_mark_eV": -0.9}}, "states_at_the_fermi_level_per_eV_per_atom": 0.31, "mean_states_per_eV_per_atom_in_ranges_from_the_fermi_level": {"−1.5 to 0 eV": 0.38, "−0.3 to 0 eV": 0.22, "0 to 0.3 eV": 0.36, "0 to 1.5 eV": 0.38}, "shares_at_the_fermi_level_percent": {"In 5p": 33, "Ca 3d": 26, "Ge 4p": 19, "In 5s": 11, "Ge 4s": 4, "Zn 3d": 1, "the rest": 6}, "states_at_the_fermi_level_per_eV_per_atom_of_its_element": {"Ca 3d": 0.25, "Zn 3d": 0.017, "In 5s": 0.1, "In 5p": 0.31, "Ge 4s": 0.057, "Ge 4p": 0.27}}, "ground_state": {"method": "r²SCAN", "program": "our DFT code", "energy_above_hull_meV_per_atom": 36, "magnetic_order": "none"}, "notes_on_the_results": {"notes": ["Within 1.5 eV of the Fermi level the density of states, per eV and atom and averaged over about 0.1 eV, is highest (0.72) at −1.45 eV. Within 1.5 eV of the Fermi level it is lowest (0.16) at −0.30 eV."]}, "run_times": {"this_property": ["Our DFT code, r²SCAN single point with density of states, 2 runs (9 atoms, 288 k-points, 1,500-point k-mesh for the density of states): 15 to 23 s each on 16 vCPUs (AMD EPYC).", "Of these, the runs added for the analysis of the shells (methods run: r²SCAN) used 6.1 vCPU-minutes.", "Of these, the runs added for the analysis of the Fermi level (methods run: r²SCAN) used 4.0 vCPU-minutes.", "A calculation may also rest on runs that weren't added for it."]}}